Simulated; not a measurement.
{"formula": "MgCo2Ga", "space_group": "P4/mmm", "property": "optical response and colour of a metal", "method": {"name": "r²SCAN", "program": "dft", "known_error": "In our tests on 21 metals, its reflectance near 633 nm missed the measured one by 4 percentage points in the median, but by 19 to 28 in copper, TiN and AuAl₂, and in an earlier test by 38 in VN."}, "notes": ["The spectrum is that of independent particles, without local fields or spin–orbit coupling. The free electrons' damping isn't calculated, but taken as 0.1 eV. The transitions between bands are smeared by 0.1 eV, and their lifetimes, which would smooth peaks and dips, are left out.", "A reflectance is a flat surface's at normal incidence, and the colour is that of its mirror reflection in daylight. They and ε are means over polarisations. The film is free-standing and has that mean ε, and the sunlight is AM1.5G. The sphere is far smaller than the wavelength, and a value for a range is a mean over photon energy.", "These are the figures of the magnetic order that is given, and can change much with that order. The plasma energy and colour can be far off if the moments are false.", "The lowest plasmon is taken as the first energy at which ε₁ rises through zero with an ε₂ under 2, or under 5 if that zero is sharp. The strongest peak of energy loss can lie far higher. Over 8 eV ε₁ often grazes zero, so the plasmon can be many eV wide, and another zero could have counted. Its energy hasn't been tested against measurement.", "The remaining notes are on the crystal's structure and ground state.", "r²SCAN puts the magnetic metals Cr, Fe and Co too low in energy beside many of their compounds, so one that has been made can seem unstable, most of all where that element is among its competing phases.", "r²SCAN can give a metal moments that are too large, or that the real one lacks, and can choose the wrong order."], "caution": "The crystal's structure or ground state is in some doubt; see the notes after the results.", "values": {"unscreened_plasma_energy_of_free_electrons_eV": 4.11, "least_unscreened_plasma_energy_over_polarisations_eV": 3.91, "polarisation_of_plasmon_and_onset": "along c", "lowest_plasmon_eV": 16.57, "interband_onset_eV": null, "reflectance_percent": {"450 nm": 50, "550 nm": 54, "633 nm": 57, "650 nm": 57}, "permittivity_at_633_nm": {"ε1": -2.3, "ε2": 22}, "interband_ε2": {"0.5 eV": 41, "0.75 eV": 21, "1 eV": 22, "1.25 eV": 22, "1.5 eV": 30, "2 eV": 20, "3 eV": 11, "5 eV": 13}, "plasmonic_quality_−ε1/ε2_at_633_nm": 0.1, "colour_CIELAB": {"L*": 79, "a*": 1, "b*": 5, "C*": 5}, "sunlight_absorbed_by_an_opaque_piece_percent": 45, "daylight_through_a_10_nm_film_percent": 24, "width_of_hyperbolic_range_eV": 0.0, "absorption_of_a_small_sphere_in_water_um2_per_um3": {"400 to 700 nm": 17, "700 to 1350 nm": 4.9}, "mean_interband_ε2_from_800_to_2500_nm": 25}, "structure": {"cell": {"a": 4.076, "c": 3.089}, "sites": [["Mg", "1a", 0, 0, 0], ["Co", "2e", 0, 0.5, 0.5], ["Ga", "1c", 0.5, 0.5, 0]], "relaxed_in": "r²SCAN", "starting_structure": "a calculated one from the Alexandria database"}, "ground_state": {"method": "r²SCAN", "program": "dft", "energy_above_hull_meV_per_atom": 165, "magnetic_order": "antiferromagnetic", "kind_of_order_is_decided_in_this_method": false}, "notes_on_the_results": {"notes": ["The free electrons' plasma energy is 4.11 eV (3.9 across c and 4.5 along c). The plasmon is given for light polarised along c, where the crystal conducts best. That polarisation's ε₁ first rises through zero at 1.22 eV, but with an ε₂ of 25 that is too damped to count as a plasmon. The lowest zero that is sharp, or has little loss, is the plasmon at 16.57 eV.", "Up to 8 eV, the mean ε₂ of the transitions between bands has local peaks of 41 at 0.5 eV, 30 at 1.5 eV and 13 at 5.0 eV. For light polarised along c, the ε₂ of the transitions between bands is already over 1 at 0.3 eV, the lowest energy that is looked at, so no onset is given. A clear window, in which it stays under 1 just above the plasmon, is looked for only where the plasmon lies under 5 eV.", "At 633 nm, by axis, ε is −6.3 + 24i across c and 5.8 + 18i along c. Depending on the polarisation, it reflects 62% across c and 47% along c, a contrast of 15 points.", "The absorption of a small sphere of it in water has no strong, clear peak between 0.5 and 5 eV, but rises to 40 μm² per μm³ by 5 eV. The sphere's plasmon needs ε₁ near −3.5 and a small ε₂.", "From 2.95 eV to 4.04 eV, ε₁ is negative for one polarisation and positive for another, and that is the widest of several such stretches. But to count as hyperbolic it has to be larger in size than ε₂ in both, and no such range is 0.05 eV wide. Within that stretch it comes nearest at 3.78 eV, where ε is 1.5 + 8.1i across c and −1.5 + 7.9i along c.", "The remaining notes are on the crystal's structure and ground state.", "Another structure of this formula, one built by analogy with a form of MgNi₂Ga, in space group Fm-3m, lies 13 meV per atom below the crystal.", "The magnetic order is undecided, since a last start reached a state below the one that is given, and no other orders were tried there.", "Relaxed from the opposed order's symmetrised structure and larger moments, the crystal reaches a state with parallel spins that lies 13.5 meV per Co below the state that is given."]}, "run_times": {"this_property": ["r²SCAN single point with independent-particle optics (4 atoms, 3,840 k-points, 960-point k-mesh for the optics, 57 bands, k·p interpolation between the k-points, spin-polarised): 30 s on 16 vCPUs (Intel Xeon)."]}}